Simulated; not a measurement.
{"formula": "ScAu5", "space_group": "Cmmm", "property": "plasma frequency and Fermi velocity", "method": {"name": "r²SCAN", "program": "The DFT code and BoltzTraP2 26.3.1", "known_error": "In our tests on 28 metals, its plasma frequencies missed the measured ones by 13% in the median and were mostly too high, most of all in the magnets Fe and FeSn, at 1.7 and 2.6 times the measured."}, "notes": ["BoltzTraP2 interpolated the bands from 2203 irreducible k-points. The sums over the Fermi surface are at 300 K, without spin–orbit coupling. The plasma frequency is Drude's, unscreened. All electrons are taken to have one mean free path λ, which isn't calculated. Correlations that make electrons heavier are left out."], "values": {"plasma_frequency_eV": 5.52, "rms_fermi_velocity_1e5_m_per_s": 7.69, "resistivity_times_mean_free_path_1e-16_ohm_m2": 13.0, "lowest_plasma_frequency_eV": 4.65, "highest_plasma_frequency_eV": 6.06, "resistivity_times_mean_free_path_along_best_axis_1e-16_ohm_m2": 10.8, "resistivity_times_mean_free_path_along_worst_axis_1e-16_ohm_m2": 17.1}, "structure": {"cell": {"a": 4.257, "b": 12.351, "c": 4.08}, "sites": [["Sc", "2a", 0, 0, 0], ["Au", "2c", 0.5, 0, 0.5], ["Au", "4i", 0, 0.3374, 0], ["Au", "4j", 0, 0.1649, 0.5]], "relaxed_in": "r²SCAN", "starting_structure": "a calculated one from the Alexandria database"}, "ground_state": {"method": "r²SCAN", "program": "dft", "energy_above_hull_meV_per_atom": 71, "magnetic_order": "none"}, "notes_on_the_results": {"notes": ["The plasma frequency is 6.06 eV along a, 5.74 along c and 4.65 along b, with a root mean square of 5.52. On their own k-mesh, these sums have 0.35 states per eV and atom at the Fermi level.", "The resistivity times λ is 10.8 × 10⁻¹⁶ Ω m² along a, 12.6 along c and 17.1 along b, with a harmonic mean of 13.0.", "The remaining notes are on the crystal's structure and ground state.", "Another structure of this formula, one from Alexandria in space group C2/m, lies 7 meV per atom below the crystal."]}, "run_times": {"this_property": ["r²SCAN single point with band energies (6 atoms, 400 k-points, bands at 132 k-points): 40 s on 4 vCPUs (Intel Xeon).", "r²SCAN single point with band energies, 7 runs (6 atoms, 400 k-points): from 7 s (bands at 318 k-points) to 31 s (bands at 820 k-points) on 16 vCPUs, summing to 1.7 min.", "BoltzTraP2, band interpolation and Boltzmann transport, 4 runs (6 atoms, 5 bands): from 11 s (318 irreducible k-points) to 43 s (2,203 irreducible k-points) on 4 vCPUs (AMD EPYC), summing to 92 s.", "Together these used 36 vCPU-minutes."]}}